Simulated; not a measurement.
{"formula": "Ca2FeWO6", "space_group": "P2_1/c", "property": "electric field gradients and quadrupole couplings", "method": {"name": "r²SCAN+U (U = 2.5 eV on Fe and 3 eV on W)", "program": "dft", "known_error": "In our tests on 74 crystals, none a known magnet or with a U, 83 quadrupole couplings lay typically 10% from the measured ones, but small ones can be far off, and in four salts with nearly degenerate d orbitals Fe's Mössbauer splittings were mostly 1.6 to 3 times too large."}, "notes": ["The gradients are for atoms at rest. Vzz is the tensor's principal value of largest size. A coupling is the size of eQVzz/h, for the isotope's tabulated quadrupole moment Q (Stone, IAEA, INDC(NDS)-0833, 2021). A site's number counts its element's sites in the structure's order.", "Spin–orbit coupling is left out, which can move the gradients at and beside W. In our tests it moved some heavy elements' by next to nothing, and Bi's in Bi₂Se₃ by over half.", "We haven't compared a gradient at W with measurement, so the known error doesn't cover it.", "The gradients are those of the magnetic state, whose order, uneven filling of the orbitals or slight distortion can give a site a gradient or an asymmetry that the structure's symmetry forbids. Where it makes a site's atoms differ, the largest is given. An NQR line leaves out the hyperfine field of that order, which would split it.", "The remaining notes are on the crystal's structure and ground state.", "In our tests on oxides, the gap in r²SCAN with a U missed measured ones by 0.5 eV on average, and was about as often too wide as too narrow.", "r²SCAN+U can choose the wrong magnetic order, or give one to a crystal that really has none."], "caution": "Some of these results are doubtful; see the notes after them.", "values": {"sites": {"Ca": {"Vzz_1e21_V_per_m2": -2.12, "asymmetry": 0.33, "isotope": "43Ca", "quadrupole_coupling_size_MHz": 2.09, "highest_NQR_line_MHz": 0.443}, "Fe": {"Vzz_1e21_V_per_m2": 16.9, "asymmetry": 0.06}, "W": {"Vzz_1e21_V_per_m2": 6.01, "asymmetry": 0.57}, "O1": {"Vzz_1e21_V_per_m2": 2.94, "asymmetry": 0.17, "Vzz_axis": "at 20° to its shortest bond (to W)", "isotope": "17O", "quadrupole_coupling_size_MHz": 1.82, "highest_NQR_line_MHz": 0.542}, "O2": {"Vzz_1e21_V_per_m2": 2.04, "asymmetry": 0.95, "Vzz_axis": "at 19° to its shortest bond (to W)", "isotope": "17O", "quadrupole_coupling_size_MHz": 1.26, "highest_NQR_line_MHz": 0.337}, "O3": {"Vzz_1e21_V_per_m2": 2.31, "asymmetry": 0.75, "Vzz_axis": "at 17° to its shortest bond (to W)", "isotope": "17O", "quadrupole_coupling_size_MHz": 1.43, "highest_NQR_line_MHz": 0.394}}}, "structure": {"cell": {"a": 5.445, "b": 5.675, "c": 9.448, "beta": 126.05}, "sites": [["Ca", "4e", 0.2629, 0.0599, 0.7473], ["Fe", "2a", 0, 0, 0], ["W", "2d", 0.5, 0, 0.5], ["O", "4e", 0.1588, 0.0317, 0.2576], ["O", "4e", 0.261, 0.6847, 0.0471], ["O", "4e", 0.3723, 0.2181, 0.0528]], "relaxed_in": "r²SCAN+U (U = 2.5 eV on Fe and 3 eV on W)", "starting_structure": "a calculated one from the Materials Project"}, "ground_state": {"method": "r²SCAN+U", "program": "dft", "energy_above_hull_meV_per_atom": 0, "magnetic_order": "antiferromagnetic"}, "notes_on_the_results": {"notes": ["By Löwdin's projections, O1's p orbital along the axis of Vzz holds 1.65 electrons, and the two across it 1.70 each on average; O2's p orbital along the axis of Vzz holds 1.65 electrons, and the two across it 1.69 each on average; O3's p orbital along the axis of Vzz holds 1.65 electrons, and the two across it 1.69 each on average. These counts move charge from anions to cations, so they compare only between sites with like neighbours, and to about 0.03 electron. In our tests an imbalance of under 0.2 electron followed the gradient poorly.", "Where the asymmetry is near 1, Vzz's sign and axis say little.", "The remaining notes are on the crystal's structure and ground state.", "The lowest calculated mixture of competing phases rests on the fitted energy of Fe, with which that metal's compounds are usually off by 0.1 eV for each of its atoms, and seldom by over 0.3. Alloys and other metal-rich compounds of Fe are left out in r²SCAN+U, and one of them might lower the mixture.", "The electrons with a U may settle in several states, and this is the lowest that a search found in this cell."]}, "run_times": {"this_property": ["r²SCAN+U single point with electric field gradients (40 atoms, 96 k-points, spin-polarised): 66 s on 16 vCPUs (AMD EPYC).", "r²SCAN+U single point (40 atoms, 96 k-points, spin-polarised): 1.9 min on 16 vCPUs (AMD EPYC).", "Together these used 49 vCPU-minutes."]}}